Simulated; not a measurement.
{"formula": "CsEu2Cl5", "space_group": "I4/mcm", "property": "Mössbauer parameters", "of": {"nucleus": "151Eu"}, "method": {"name": "r²SCAN+rVV10", "program": "dft", "known_error": "In our tests its isomer shifts missed 26 measured ones by 1.3 mm/s on average, of a range of 14."}, "notes": ["The parameters are for atoms at rest. Velocities are for the γ ray of 21.54 keV. The coupling is eQVzz, for the ground level's tabulated quadrupole moment Q of +903 mb (Stone, IAEA, INDC(NDS)-0833, 2021).", "The isomer shift is against EuF₃, from the density at the nucleus by a straight line that is fitted to the measured shifts of 26 sites. It spreads the shifts of Eu(II) about half as widely again as they are measured. For Eu(III) it has held only in oxides and a fluoride. Beside Cl and Br, r²SCAN left that ion partly divalent, and its shift 4 mm/s too low. We haven't compared this nucleus's calculated couplings with measured ones.", "Spin–orbit coupling is left out, which can move the gradients at and beside Eu. In our tests it moved some heavy elements' by next to nothing, and Bi's in Bi₂Se₃ by over half.", "The gradients are those of the magnetic state, whose order, uneven filling of the orbitals or slight distortion can give a site a gradient or an asymmetry that the structure's symmetry forbids.", "The line was fitted to shifts from −13.6 to +0.8 mm/s, so one outside that range may be further off.", "The remaining notes are on the crystal's structure and ground state.", "r²SCAN can make the volume of a compound of divalent Eu 5% too small.", "r²SCAN puts europium's filled 4f states too high, so the real gap may be much wider than r²SCAN's.", "r²SCAN+rVV10 can choose the wrong magnetic order, or give one to a crystal that really has none."], "caution": "The crystal's structure or ground state is in some doubt; see the notes after the results.", "structure": {"cell": {"a": 8.03, "c": 14.343}, "sites": [["Cs", "4a", 0, 0, 0.25], ["Eu", "8h", 0.1579, 0.6579, 0], ["Cl", "4c", 0, 0, 0], ["Cl", "16l", 0.146, 0.646, 0.3759]], "relaxed_in": "r²SCAN+rVV10", "starting_structure": "a calculated one, made by putting other elements into a structure from the Materials Project or the Crystallography Open Database and relaxing it with the learned potential PET-OMat"}, "values": {"sites": {"Eu": {"isomer_shift_mm_per_s": -13.9, "quadrupole_coupling_mm_per_s": -3.57, "Vzz_1e21_V_per_m2": -2.84, "asymmetry": 0.53, "Vzz_axis": "at right angles to c"}}}, "ground_state": {"method": "r²SCAN+rVV10", "program": "dft", "energy_above_hull_meV_per_atom": 0, "magnetic_order": "ferromagnetic", "kind_of_order_is_decided_in_this_method": false}, "notes_on_the_results": {"notes": ["No hyperfine field is given, since in our tests at Eu and Gd its contact part was 3 to 8 times the whole measured field.", "The remaining notes are on the crystal's structure and ground state.", "The magnetic order is undecided, since the lowest states are too close to rank with confidence."]}, "run_times": {"this_property": ["r²SCAN+rVV10 single point with electric field gradients (16 atoms, 128 k-points, spin-polarised): 58 s on 16 vCPUs (Intel Xeon)."]}}